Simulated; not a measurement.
{"formula": "La3CSe2", "space_group": "C2/c", "property": "electric field gradients and quadrupole couplings", "method": {"name": "r²SCAN+rVV10", "program": "dft", "known_error": "In our tests on 74 crystals, 83 quadrupole couplings of various elements lay typically 10% from the measured ones, and within 25% four times in five, though small ones can be far off."}, "notes": ["The gradients are for atoms at rest. Vzz is the tensor's principal value of largest size. A coupling is the size of eQVzz/h, for the isotope's tabulated quadrupole moment Q (Stone, IAEA, INDC(NDS)-0833, 2021). A site's number counts its element's sites in the structure's order."], "caution": "Some of these results are doubtful; see the notes after them.", "structure": {"cell": {"a": 13.431, "b": 6.026, "c": 8.076, "beta": 107.44}, "sites": [["La", "4e", 0, 0.032, 0.25], ["La", "8f", 0.1397, 0.4996, 0.57], ["C", "4e", 0, 0.4538, 0.25], ["Se", "8f", 0.1748, 0.0006, 0.0874]], "relaxed_in": "r²SCAN+rVV10", "starting_structure": "a calculated one from the Alexandria database"}, "values": {"sites": {"La1": {"Vzz_1e21_V_per_m2": -5.41, "asymmetry": 0.81, "Vzz_axis": "along b (towards a neighbouring C)", "isotope": "139La", "quadrupole_coupling_size_MHz": 27.0, "highest_NQR_line_MHz": 5.37}, "La2": {"Vzz_1e21_V_per_m2": 6.74, "asymmetry": 0.63, "Vzz_axis": "at 81° to its shortest bond (to C)", "isotope": "139La", "quadrupole_coupling_size_MHz": 33.6, "highest_NQR_line_MHz": 6.89}, "C": {"Vzz_1e21_V_per_m2": 1.18, "asymmetry": 0.3}, "Se": {"Vzz_1e21_V_per_m2": 1.53, "asymmetry": 0.89}}}, "ground_state": {"method": "r²SCAN+rVV10", "program": "dft", "energy_above_hull_meV_per_atom": 34, "magnetic_order": "none"}, "notes_on_the_results": {"notes": ["At C and Se, a coarser mesh of k-points may change the gradient by up to a quarter, or by 0.04 × 10²¹ V/m² where it is small.", "Where the asymmetry is near 1, Vzz's sign and axis say little.", "The remaining notes are on the crystal's structure and ground state.", "Another structure of this formula, one from Alexandria in space group Fddd, lies 29 meV per atom below the crystal."]}, "run_times": {"this_property": ["r²SCAN+rVV10 single point with electric field gradients, 2 runs (12 atoms): 25 s (288 k-points) and 51 s (672 k-points) on 16 vCPUs (Intel Xeon)."]}}